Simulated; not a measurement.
{"formula": "MoTe2", "space_group": "P-6m2", "property": "point defect", "of": {"defect": "W on Mo's site", "site": ["Mo", "2h", "1/3", "2/3", 0.3222]}, "method": {"name": "r²SCAN+rVV10 supercell at one k-point, searched from several starting structures in PBEsol, corrected for its size, and set against HSE06's band edges", "program": "VASP 6.6.1, with our DFT code for the band edges and the permittivity, and pydefect 0.10.1 for the correction", "known_error": "This sort of defect wasn't checked systematically, but donors' levels deeper than 0.1 eV were 0.4 eV from measured ones on average, and anion vacancies' 0.6 eV; formation energies were 0.5 eV off for Schottky and Frenkel pairs, nearly all in halides, and a like calculation of neutral oxygen vacancies was 0.8 eV off."}, "notes": ["Only the nearest neighbours are listed, so longer bonds may be left out.", "The remaining notes are on the crystal's structure and ground state.", "Without spin–orbit coupling, a narrow gap in r²SCAN+rVV10 of a compound of Sb, Te, Hg or Tl can be too wide as well as too narrow."], "caution": "Some of these results are doubtful; see the notes after them.", "structure": {"cell": {"a": 3.54, "c": 22.015}, "sites": [["Mo", "1a", 0, 0, 0], ["Mo", "2h", "1/3", "2/3", 0.3222], ["Te", "2g", 0, 0, 0.2406], ["Te", "2g", 0, 0, 0.4037], ["Te", "2h", "1/3", "2/3", 0.0815]], "relaxed_in": "r²SCAN+rVV10", "starting_structure": "a calculated one from the Alexandria database"}, "values": {"host_band_gap_eV": 1.28, "stable_charges": [0], "further_charges_may_be_stable": true, "transition_levels": [], "formation_energy_with_fermi_level_at_valence_band_top_eV": {"0": 0.14}, "formation_energy_with_fermi_level_in_mid_gap_eV": 0.14, "growth_for_these_energies": {"favours_the_defect": "most", "chemical_potentials_from_elements_at_0_K_eV": {"W": -0.34, "Mo": -0.88}, "in_equilibrium_with": ["solid WTe₂ from the Materials Project"]}}, "ground_state": {"method": "r²SCAN+rVV10", "program": "our DFT code", "energy_above_hull_meV_per_atom": 11, "magnetic_order": "none"}, "notes_on_the_results": {"notes": ["Charges from +2 to 0 were calculated, in a supercell of 81 atoms whose images lie 10.6 Å apart. There, at one mean-value k-point, away from Γ, VASP relaxed nine defect structures with PBEsol, and then, with r²SCAN+rVV10, the best at each charge that the defect held. A relaxation stops, often at its first step in the second functional, once it is predicted to gain under 4 meV more in the first or 8 meV in the second, and that gain is counted. One that runs out of steps may have up to 50 meV left. The size correction (after Kumagai and Oba) uses a static permittivity of 7.2 to 19.6 by axis. Of two sites it is on the one that is lowest at a charge of +2, by 0.18 eV in PBEsol. Its other charges were started only there, and on another site its levels may differ.", "Aligned by the mean electrostatic potential, HSE06's valence-band top lies 0.21 eV below r²SCAN+rVV10's, and its conduction-band bottom 0.13 eV above r²SCAN+rVV10's, whose gap is 0.94 eV with the supercell's settings. These values leave out spin–orbit coupling, which narrows the ground state's gap by 0.02 eV. Unless it is said below, a deep level stays put while those edges move, so its depth changes by that edge's shift.", "The defect is neutral at every Fermi level, with no level in the gap.", "At a charge of 0, it has 6 Te at 2.72 Å, where Mo had 6 Te at 2.72 Å.", "Where W has a partly filled d or f shell, its levels are less sure, since r²SCAN misplaces such a shell. No run was made at a negative charge, since the search stops where PBEsol shows no level of the defect's own for more electrons, so such a state isn't ruled out.", "The remaining notes are on the crystal's structure and ground state.", "The crystal lies 11 meV per atom above another structure of this formula, a measured one (COD 9009147) in space group P6_3/mmc."]}, "run_times": {"this_property": ["Our DFT code, r²SCAN single point, 2 runs (9 atoms): 6 s (49 k-points) and 12 s (242 k-points) on 4 vCPUs (AMD EPYC).", "Our DFT code, r²SCAN single point with band energies, 3 runs (9 atoms): from 11 s (128 k-points, bands at 4 k-points) to 22 s (162 k-points, bands at 75 k-points) on 4 vCPUs (AMD EPYC), summing to 47 s.", "Our DFT code, HSE06 single point with band energies (9 atoms, 128 k-points, bands at 3 k-points): 1.9 min on 16 vCPUs (AMD EPYC).", "Our DFT code, HSE06 single point (9 atoms, 128 k-points): 57 s on 16 vCPUs (AMD EPYC).", "Our DFT code, r²SCAN DFPT Γ-point phonons, permittivity and Born charges with their ground state (9 atoms, 162 k-points, further k-points of its own for the field's response): 67 s on 16 vCPUs (AMD EPYC).", "pydefect, finite-size charge corrections, 4 runs: 2 to 4 s each on 4 vCPUs, summing to 12 s.", "Its runs, timed or not, include those on the perfect crystal, and any on an element, but not those behind its hull of competing phases."]}}